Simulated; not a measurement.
{"formula": "Ti6AlGe", "space_group": "P-6m2", "property": "orbital make-up of the electronic states", "method": {"name": "r²SCAN, with Löwdin's projections of the states", "program": "our DFT code", "known_error": "In our tests on 61 crystals, our DFT code and VASP agreed within 0.05 eV on a centre and 1 point on a share nine times in ten, but another choice of orbitals often changes a share by 10 to 60% of itself, and typically moves a centre by 0.1 eV, or by 0.3 for an early metal's d and 0.7 for a metal's p."}, "notes": ["Our DFT code projects the states on free atoms' orbitals, made orthogonal by Löwdin's method, and our own script averages over energy, so counts and shares are approximate.", "A shell's centre is the mean energy of the middle 80% of its filled states, over all its element's atoms, and its marks are the means around their 10% and 90% points. Its count includes its share of the bonds, so a formally empty shell has one too.", "Energies are from the Fermi level, and states are counted down to −17 eV. A shell may have gaps between its marks, so its centre is a mean and needn't be a level. Weight in a distant band can pull a mark far out, and the centre too.", "Densities of states are of both spins, and are converged to about 5%, except beside narrow peaks and in dips. Those at the Fermi level are averaged over about 0.1 eV, so beside a steep edge they take in its tail.", "The rest of the states lies in shells that aren't named, such as most elements' outer s, or in no orbital, as between the atoms. Most metals' empty p shells aren't projected on, so their neighbours' counts and shares take in part of that weight."], "values": {"filled_shells": {"Ti 3d": {"electrons_per_atom": 3.0, "centre_eV": -1.43, "lower_mark_eV": -3.5, "upper_mark_eV": -0.4}, "Al 3p": {"electrons_per_atom": 2.7, "centre_eV": -2.54, "lower_mark_eV": -4.5, "upper_mark_eV": -1.0}, "Ge 4s": {"electrons_per_atom": 1.4, "centre_eV": -9.42, "lower_mark_eV": -9.9, "upper_mark_eV": -6.4}, "Ge 4p": {"electrons_per_atom": 3.3, "centre_eV": -3.4, "lower_mark_eV": -4.9, "upper_mark_eV": -1.6}}, "states_at_the_fermi_level_per_eV_per_atom": 0.61, "mean_states_per_eV_per_atom_in_ranges_from_the_fermi_level": {"−1.5 to 0 eV": 0.93, "−0.3 to 0 eV": 0.42, "0 to 0.3 eV": 0.98, "0 to 1.5 eV": 1.13}, "shares_at_the_fermi_level_percent": {"Ti 3d": 83, "Al 3p": 6, "Ge 4p": 4, "the rest": 7}, "states_at_the_fermi_level_per_eV_per_atom_of_its_element": {"Ti 3d": 0.67, "Al 3p": 0.3, "Ge 4s": 0.008, "Ge 4p": 0.2}}, "structure": {"cell": {"a": 5.707, "c": 4.605}, "sites": [["Ti", "3j", 0.4954, 0.5046, 0], ["Ti", "3k", 0.8365, 0.1635, 0.5], ["Al", "1a", 0, 0, 0], ["Ge", "1d", "1/3", "2/3", 0.5]], "relaxed_in": "r²SCAN", "starting_structure": "a calculated one from the Alexandria database"}, "ground_state": {"method": "r²SCAN", "program": "our DFT code", "energy_above_hull_meV_per_atom": 34, "magnetic_order": "none"}, "notes_on_the_results": {"notes": ["Within 1.5 eV of the Fermi level the density of states, per eV and atom and averaged over about 0.1 eV, is highest (1.85) at +0.60 eV. It stays above half of that from +0.12 to +0.83 eV. Within 1.5 eV of the Fermi level it is lowest (0.39) at −0.15 eV."]}, "run_times": {"this_property": ["Our DFT code, r²SCAN single point with density of states (8 atoms, 392 k-points, 2,366-point k-mesh for the density of states): 52 s on 4 vCPUs (AMD EPYC)."]}}